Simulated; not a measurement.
{"formula": "KCoRhSe3", "space_group": "P2_1/m", "property": "Bader charges", "method": {"name": "r²SCAN, with Bader's analysis of the density", "program": "our DFT code", "known_error": "In our tests on over 100 crystals, our DFT code's and VASP's mean charges of an element differed by 0.01 e in the median, and by about 0.3 e at most, in perchlorates, where our DFT code's match a calculation with all the electrons."}, "notes": ["Sites are numbered by element in the order of the structure's list, and are given only where an element's atoms differ by 0.05 e or more.", "A Bader charge is not an oxidation state: in a salt it's usually smaller, and in an alloy it also counts how the atoms share the space.", "Our own script averages the atoms' charges, and gives any maximum of the density on a bond between two like atoms of a non-metal or metalloid to those atoms.", "The remaining notes are on the crystal's structure and ground state.", "r²SCAN's large moments can open a gap in a chalcogenide or pnictide of Fe, Co or Ni that is really a metal, as FeSe is, though a real gap may also be over twice as wide.", "r²SCAN can choose the wrong magnetic order, or give one to a crystal that really has none.", "r²SCAN puts the magnetic metals Cr, Fe and Co too low in energy beside many of their compounds, so this crystal's energy above the hull may be too high."], "caution": "The crystal's structure or ground state is in some doubt; see the notes after the results.", "structure": {"cell": {"a": 8.398, "b": 3.782, "c": 9.478, "beta": 113.43}, "sites": [["K", "2e", 0.2302, 0.25, 0.2546], ["Co", "2e", 0.0832, 0.25, 0.6], ["Rh", "2e", 0.6739, 0.25, 0.1535], ["Se", "2e", 0.127, 0.25, 0.8614], ["Se", "2e", 0.53, 0.25, 0.8694], ["Se", "2e", 0.768, 0.25, 0.4488]], "relaxed_in": "r²SCAN", "starting_structure": "a calculated one from the Alexandria database"}, "values": {"mean_charges_e": {"K": 0.82, "Co": 0.64, "Rh": 0.35, "Se": -0.6}, "charges_of_unlike_sites_e": {"Se1": -0.68, "Se2": -0.37, "Se3": -0.76}, "mean_basin_volumes_Å3": {"K": 21.7, "Co": 12.4, "Rh": 15.5, "Se": 29.4}}, "ground_state": {"method": "r²SCAN", "program": "our DFT code", "energy_above_hull_meV_per_atom": 2, "magnetic_order": "antiferromagnetic"}, "notes_on_the_results": {"notes": ["The remaining notes are on the crystal's structure and ground state.", "In its magnetic order, a distortion strains the crystal by up to 1.0% and shifts atoms by up to 0.08 Å, which is averaged out in the structure that is given."]}, "run_times": {"this_property": ["Our DFT code, r²SCAN single point with Bader charges (24 atoms, 72 k-points, spin-polarised): 2.3 min on 16 vCPUs (AMD EPYC)."]}}